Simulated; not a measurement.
{"formula": "KPrPdO3", "space_group": "C2/m", "property": "Bader charges", "method": {"name": "r²SCAN, with Bader's analysis of the density", "program": "our DFT code", "known_error": "In our tests on ten compounds of lanthanides with 4f in the core, our DFT code's charge on the lanthanide was 0.03 to 0.08 e higher than VASP's, and no other element's differed by more."}, "notes": ["Sites are numbered by element in the order of the structure's list, and are given only where an element's atoms differ by 0.05 e or more.", "A Bader charge is not an oxidation state: in a salt it's usually smaller, and in an alloy it also counts how the atoms share the space.", "Our own script averages the atoms' charges, and gives any maximum of the density on a bond between two like atoms of a non-metal or metalloid to those atoms.", "The remaining notes are on the crystal's structure and ground state.", "Pr is calculated as trivalent, with its 4f electrons held in the core, so their moment and levels are left out. Its PAW file is pslibrary's, regenerated with an added f projector that was set by agreement with VASP.", "Pr's filled 4f level can really lie above the anions' bands, and narrow the gap greatly."], "caution": "The crystal's structure or ground state is in some doubt; see the notes after the results.", "structure": {"cell": {"a": 13.348, "b": 3.966, "c": 7.435, "beta": 105.3}, "sites": [["K", "4i", 0.1425, 0, 0.0652], ["Pr", "4i", 0.1495, 0, 0.5806], ["Pd", "4i", 0.4939, 0, 0.7279], ["O", "4i", 0.0064, 0, 0.3028], ["O", "4i", 0.3332, 0, 0.6359], ["O", "4i", 0.3484, 0, 0.2157]], "relaxed_in": "r²SCAN", "starting_structure": "a measured one from the Crystallography Open Database"}, "values": {"mean_charges_e": {"K": 0.82, "Pr": 2.16, "Pd": 0.75, "O": -1.24}, "charges_of_unlike_sites_e": {"O1": -1.17, "O2": -1.3, "O3": -1.26}, "mean_basin_volumes_Å3": {"K": 18.7, "Pr": 17.2, "Pd": 17.3, "O": 13.9}}, "ground_state": {"method": "r²SCAN", "program": "our DFT code", "energy_above_hull_meV_per_atom": 0, "magnetic_order_without_4f_moments": "none"}, "notes_on_the_results": {"notes": ["The remaining notes are on the crystal's structure and ground state.", "In our tests on compounds of Rh, Ir, Pd, Pt or Au with oxygen or a halogen, so narrow a gap in r²SCAN was typically 45 to 65% narrower than HSE06's, which may itself be too wide."]}, "run_times": {"this_property": ["Our DFT code, r²SCAN single point with Bader charges (12 atoms, 225 k-points): 33 s on 4 vCPUs (AMD EPYC)."]}}